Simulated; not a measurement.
{"formula": "NaLi2BeF6", "space_group": "C2/c", "property": "refractive index and optical absorption", "method": {"name": "r²SCAN by independent particles, moved to HSE06's gap, without excitons, local fields, phonons or spin–orbit coupling", "program": "dft", "known_error": "We have no test on magnets, and in our tests on 54 other crystals with direct gaps over 1.2 eV, it missed the refractive index measured below the gap by 3% on average."}, "notes": ["In a magnet one shift for all transitions is crude, and those within an ion's own shell, which colour many such crystals, are missing.", "The onsets share the error of HSE06's gap. We have no test on such magnets, and in our tests on 44 magnetic insulators of 3d metals HSE06 missed the measured gap by 0.7 eV on average.", "Coordinates of k are in the reciprocal axes of the conventional cell.", "The remaining notes are on the crystal's structure and ground state.", "Where the moments lie on non-metals, the gap in r²SCAN can be far narrower than a hybrid functional's.", "r²SCAN can choose the wrong magnetic order, or give one to a crystal that really has none."], "caution": "The crystal's structure or ground state is in some doubt; see the notes after the results.", "structure": {"cell": {"a": 9.144, "b": 10.626, "c": 5.657, "beta": 117.67}, "sites": [["Na", "4e", 0, 0.1098, 0.25], ["Li", "8f", 0.1446, 0.4026, 0.1192], ["Be", "4e", 0, 0.8347, 0.25], ["F", "8f", 0.0829, 0.242, 1.0092], ["F", "8f", 0.1061, 0.4478, 0.4097], ["F", "8f", 0.1265, 0.077, 0.7168]], "relaxed_in": "r²SCAN", "starting_structure": "a calculated one from the Alexandria database"}, "values": {"refractive_index_at_long_wavelengths": 1.37, "electronic_permittivity": 1.87, "refractive_index_at_589_nm": 1.39, "refractive_index_at_589_nm_by_polarisation": {"at 27° from c": 1.3, "along b": 1.3, "at 55° from a": 1.56}, "birefringence_at_long_wavelengths": 0.215, "birefringence_at_589_nm": 0.259, "abbe_number": 21, "onset_of_direct_absorption_at_1_per_μm_eV": 4.02, "onset_above_band_gap_eV": 0.02, "onset_of_direct_absorption_at_10_per_μm_eV": 4.05, "direct_absorption_at_589_nm_per_μm": 0, "efficiency_of_an_ideal_solar_cell_0.5_μm_thick_by_direct_absorption_percent": 0.0}, "ground_state": {"method": "r²SCAN", "program": "dft", "energy_above_hull_meV_per_atom": 53, "magnetic_order": "ferromagnetic", "kind_of_order_is_decided_in_this_method": false}, "notes_on_the_results": {"notes": ["Every transition is moved up by 1.87 eV, which makes the least direct gap 4.02 eV, as in HSE06. That is also its band gap, to within 0.02 eV.", "The transition across r²SCAN's least direct gap, at a point near k = (0.18, 1, −0.2), is weak: its Kane energy 2|p|²/m is 0.05 eV, as a mean over polarisations. That is summed over the 2 transitions within about 0.03 eV of the lowest. No transition at that point up to 3.0 eV higher has a mean Kane energy of 1 eV. But absorption is strong just above that gap, so the transition across the least direct gap doesn't describe the edge.", "The polarisations' onsets lie close together: their spread, from where one reaches 1 per μm to where all do, is 0.05 eV.", "Up to 11 eV, the mean ε₂, smoothed by 0.1 eV, has peaks of 0.93 at 4.2 eV, 0.77 at 4.9 eV and 2.0 at 5.9 eV.", "The remaining notes are on the crystal's structure and ground state.", "The magnetic order is undecided, since the lowest states are too close to rank with confidence."]}, "run_times": {"this_property": ["HSE06 single point with band energies (20 atoms, 36 k-points, bands at 6 k-points, spin-polarised): 66 s on 16 vCPUs (Intel Xeon).", "r²SCAN single point with independent-particle optics (20 atoms, 168 k-points, 84-point k-mesh for the optics, 115 bands, k·p interpolation between the k-points, spin-polarised): 32 s on 16 vCPUs (Intel Xeon).", "r²SCAN single point with independent-particle optics (20 atoms, 168 k-points, 1 k-point for the optics, 28 empty bands, spin-polarised): 39 s on 16 vCPUs (Intel Xeon).", "Together these used 37 vCPU-minutes."]}}